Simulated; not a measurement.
{"formula": "SrIrIn4", "space_group": "Pmma", "property": "Bader charges", "method": {"name": "r²SCAN, with Bader's analysis of the density", "program": "our DFT code", "known_error": "In our tests on over 100 crystals, our DFT code's and VASP's mean charges of an element differed by 0.01 e in the median, and by about 0.3 e at most, in perchlorates, where our DFT code's match a calculation with all the electrons."}, "notes": ["Sites are numbered by element in the order of the structure's list, and are given only where an element's atoms differ by 0.05 e or more.", "A Bader charge is not an oxidation state: in a salt it's usually smaller, and in an alloy it also counts how the atoms share the space.", "Our own script averages the atoms' charges, and gives any maximum of the density on a bond between two like atoms of a non-metal or metalloid to those atoms.", "Electrons between the atoms, as in an electride, count as an atom's unless the density has a maximum there.", "The values leave out spin–orbit coupling."], "structure": {"cell": {"a": 8.696, "b": 4.346, "c": 7.694}, "sites": [["Sr", "2e", 0.25, 0, 0.3949], ["Ir", "2e", 0.25, 0, 0.811], ["In", "2a", 0, 0, 0], ["In", "2f", 0.25, 0.5, 0.0589], ["In", "4j", 0.0671, 0.5, 0.6919]], "relaxed_in": "r²SCAN", "starting_structure": "a calculated one from the Materials Project"}, "values": {"mean_charges_e": {"Sr": 1.35, "Ir": -1.43, "In": 0.02}, "charges_of_unlike_sites_e": {"In1": 0.31, "In2": -0.1, "In3": -0.06}, "mean_basin_volumes_Å3": {"Sr": 20.2, "Ir": 25.2, "In": 25.0}}, "ground_state": {"method": "r²SCAN", "program": "our DFT code", "energy_above_hull_meV_per_atom": 0, "magnetic_order": "none"}, "run_times": {"this_property": ["Our DFT code, r²SCAN single point with Bader charges (12 atoms, 320 k-points): 15 s on 16 vCPUs (AMD EPYC)."]}}